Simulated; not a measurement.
{"series": "Core levels after adsorption of compounds of Al on bare Cu(111)", "what_changes": "the ligands", "about": "These values are gathered from the members' own records, and the series may have further members that aren't given here. A pair of members is compared in the methods that have both. The methods disagree on it if two put it in opposite orders, each by more than any stated margin, and it's otherwise too close to tell if one is within that margin. Signs are counted likewise. A percentage is null where the mean size is within the margin. Agreement between methods doesn't show that they're right.", "quantities": [{"quantity": "Al 2p3/2 binding energy from the Fermi level, in eV", "methods_and_checks": ["Plane-wave PAW DFT in VASP 6.6.1, as the difference of total energies with and without a core hole, corrected on a surface for the hole's periodic images. Each functional takes the same structure, which r²SCAN+rVV10 in our DFT code relaxed, mostly from a learned potential's proposal. Each element's binding energies are tied to one measured line, so the functionals' agreement on their size shows little, and it's their changes between members that test them. The runs have a frozen core, and on our test molecules r²SCAN's 2p shifts of Al, Si, P and S were on average 6 to 7% larger than all-electron PySCF's, by up to 0.6 eV, and some metals' were off by as large a share or more. A small shift whose initial- and final-state parts nearly cancel can be off by a larger one. A member with unlike atoms of an element gives the sort that its note names. Unless the quantity names an element, that atom can be of another element from one member to the next, as the one that binds comes first. Outside metals each face has its own zero, its vacuum level, so a change of binding energy between faces includes that of their potentials, and spectra wouldn't show it as it stands. Members can differ in their site and coverage, and their own records have the known errors."], "members": [{"member": "AlF3", "note": "2p3/2 of Al in AlF3, bonded to 3 F, and to Cu of the surface; its sort is unchecked against measurements", "r²SCAN": 73.44, "RPBE": 73.46, "PBEsol": 73.32}, {"member": "AlCl3", "note": "2p3/2 of Al in AlCl3, bonded to 3 Cl, and to 3 Cu of the surface; its sort is unchecked against measurements", "r²SCAN": 73.9, "RPBE": 73.85, "PBEsol": 73.77}, {"member": "AlBr3", "note": "2p3/2 of Al in AlBr3, bonded to 3 Br, and to 3 Cu of the surface; its sort is unchecked against measurements", "r²SCAN": 73.96, "RPBE": 73.89, "PBEsol": 73.85}, {"member": "AlMeCl2", "note": "2p3/2 of Al in AlMeCl2, bonded to C and 2 Cl, and to 3 Cu of the surface; its sort is unchecked against measurements", "r²SCAN": 73.31, "RPBE": 73.32, "PBEsol": 73.25}, {"member": "AlHMe2", "note": "2p3/2 of Al in AlHMe2, bonded to H and 2 C, and to 3 Cu of the surface; its sort is unchecked against measurements", "r²SCAN": 72.23, "RPBE": 72.29, "PBEsol": 72.25}, {"member": "AlMe2F", "note": "2p3/2 of Al in AlMe2F, bonded to F and 2 C, and to 2 Cu of the surface; its sort is unchecked against measurements", "r²SCAN": 72.52, "RPBE": 72.58, "PBEsol": 72.5}, {"member": "AlMe2Cl", "note": "2p3/2 of Al in AlMe2Cl, bonded to 2 C and Cl, and to 3 Cu of the surface; its sort is unchecked against measurements", "r²SCAN": 72.56, "RPBE": 72.61, "PBEsol": 72.54}, {"member": "AlMe3", "note": "2p3/2 of Al in AlMe3, bonded to 3 C, and to 3 Cu of the surface; its sort is unchecked against measurements", "r²SCAN": 72.28, "RPBE": 72.34, "PBEsol": 72.27}, {"member": "Al(OMe)3", "note": "2p3/2 of Al in Al(OMe)3, bonded to 3 O, and to Cu of the surface; its sort is unchecked against measurements", "r²SCAN": 72.93, "RPBE": 72.99, "PBEsol": 72.87}, {"member": "AlH3(NMe3)", "note": "2p3/2 of Al in AlH3(NMe3), bonded to 3 H and N, and to 3 Cu of the surface; its sort is unchecked against measurements", "r²SCAN": 73.31, "RPBE": 73.33, "PBEsol": 73.21}, {"member": "AlH3(NEtMe2)", "note": "2p3/2 of Al in AlH3(NEtMe2), bonded to 3 H and N, and to 3 Cu of the surface; its sort is unchecked against measurements", "r²SCAN": 73.31, "RPBE": 73.33, "PBEsol": 73.21}, {"member": "AlMe2(OiPr)", "note": "2p3/2 of Al in AlMe2(OiPr), bonded to O and 2 C, and to 2 Cu of the surface; its sort is unchecked against measurements", "r²SCAN": 72.3, "RPBE": 72.36, "PBEsol": 72.28}, {"member": "AlEt3", "note": "2p3/2 of Al in AlEt3, bonded to 3 C, and to 3 Cu of the surface; its sort is unchecked against measurements", "r²SCAN": 72.25, "RPBE": 72.31, "PBEsol": 72.24}], "agreement": {"margin": 0.1, "all methods": {"on_each_member's_sign": {"agree": 13, "disagree": 0}, "on_each_pair's_order": {"agree": 66, "disagree": 0, "too_close_to_tell": 12}}, "RPBE against r²SCAN": {"on_each_member's_sign": {"agree": 13, "disagree": 0}, "on_each_pair's_order": {"agree": 67, "disagree": 0, "too_close_to_tell": 11}, "mean_difference": 0.0277, "mean_absolute_difference_as_percent_of_the_mean_size": 0.1, "mean_absolute_difference_in_changes_between_members_as_percent_of_their_mean_size": 6.2}, "PBEsol against r²SCAN": {"on_each_member's_sign": {"agree": 13, "disagree": 0}, "on_each_pair's_order": {"agree": 66, "disagree": 0, "too_close_to_tell": 12}, "mean_difference": -0.0569, "mean_absolute_difference_as_percent_of_the_mean_size": 0.1, "mean_absolute_difference_in_changes_between_members_as_percent_of_their_mean_size": 8.0}}}, {"quantity": "shift of the named atom's line from the free molecule's, in eV", "methods_and_checks": ["Plane-wave PAW DFT in VASP 6.6.1, as the difference of total energies with and without a core hole, corrected on a surface for the hole's periodic images. Each functional takes the same structure, which r²SCAN+rVV10 in our DFT code relaxed, mostly from a learned potential's proposal. Each element's binding energies are tied to one measured line, so the functionals' agreement on their size shows little, and it's their changes between members that test them. The runs have a frozen core, and on our test molecules r²SCAN's 2p shifts of Al, Si, P and S were on average 6 to 7% larger than all-electron PySCF's, by up to 0.6 eV, and some metals' were off by as large a share or more. A small shift whose initial- and final-state parts nearly cancel can be off by a larger one. A member with unlike atoms of an element gives the sort that its note names. Unless the quantity names an element, that atom can be of another element from one member to the next, as the one that binds comes first. Outside metals each face has its own zero, its vacuum level, so a change of binding energy between faces includes that of their potentials, and spectra wouldn't show it as it stands. Members can differ in their site and coverage, and their own records have the known errors."], "members": [{"member": "AlF3", "note": "2p3/2 of Al in AlF3, bonded to 3 F, and to Cu of the surface; counted from free AlF3's Al bonded to 3 F; its sort is unchecked against measurements", "r²SCAN": -5.26, "RPBE": -5.28, "PBEsol": -5.13}, {"member": "AlCl3", "note": "2p3/2 of Al in AlCl3, bonded to 3 Cl, and to 3 Cu of the surface; counted from free AlCl3's Al bonded to 3 Cl; its sort is unchecked against measurements", "r²SCAN": -3.89, "RPBE": -3.93, "PBEsol": -3.71}, {"member": "AlBr3", "note": "2p3/2 of Al in AlBr3, bonded to 3 Br, and to 3 Cu of the surface; counted from free AlBr3's Al bonded to 3 Br; its sort is unchecked against measurements", "r²SCAN": -3.47, "RPBE": -3.47, "PBEsol": -3.28}, {"member": "AlMeCl2", "note": "2p3/2 of Al in AlMeCl2, bonded to C and 2 Cl, and to 3 Cu of the surface; counted from free AlMeCl2's Al bonded to C and 2 Cl; its sort is unchecked against measurements", "r²SCAN": -3.38, "RPBE": -3.43, "PBEsol": -3.21}, {"member": "AlHMe2", "note": "2p3/2 of Al in AlHMe2, bonded to H and 2 C, and to 3 Cu of the surface; counted from free AlHMe2's Al bonded to H and 2 C; its sort is unchecked against measurements", "r²SCAN": -2.72, "RPBE": -2.85, "PBEsol": -2.61}, {"member": "AlMe2F", "note": "2p3/2 of Al in AlMe2F, bonded to F and 2 C, and to 2 Cu of the surface; counted from free AlMe2F's Al bonded to F and 2 C; its sort is unchecked against measurements", "r²SCAN": -3.09, "RPBE": -3.18, "PBEsol": -2.98}, {"member": "AlMe2Cl", "note": "2p3/2 of Al in AlMe2Cl, bonded to 2 C and Cl, and to 3 Cu of the surface; counted from free AlMe2Cl's Al bonded to 2 C and Cl; its sort is unchecked against measurements", "r²SCAN": -3.04, "RPBE": -3.12, "PBEsol": -2.9}, {"member": "AlMe3", "note": "2p3/2 of Al in AlMe3, bonded to 3 C, and to 3 Cu of the surface; counted from free AlMe3's Al bonded to 3 C; its sort is unchecked against measurements", "r²SCAN": -2.21, "RPBE": -2.33, "PBEsol": -2.12}, {"member": "Al(OMe)3", "note": "2p3/2 of Al in Al(OMe)3, bonded to 3 O, and to Cu of the surface; counted from free Al(OMe)3's Al bonded to 3 O; its sort is unchecked against measurements", "r²SCAN": -2.47, "RPBE": -2.52, "PBEsol": -2.33}, {"member": "AlH3(NMe3)", "note": "2p3/2 of Al in AlH3(NMe3), bonded to 3 H and N, and to 3 Cu of the surface; counted from free AlH3(NMe3)'s Al bonded to 3 H and N; its sort is unchecked against measurements", "r²SCAN": -0.32, "RPBE": -0.51, "PBEsol": -0.3}, {"member": "AlH3(NEtMe2)", "note": "2p3/2 of Al in AlH3(NEtMe2), bonded to 3 H and N, and to 3 Cu of the surface; counted from free AlH3(NEtMe2)'s Al bonded to 3 H and N; its sort is unchecked against measurements", "r²SCAN": -0.25, "RPBE": -0.45, "PBEsol": -0.23}, {"member": "AlMe2(OiPr)", "note": "2p3/2 of Al in AlMe2(OiPr), bonded to O and 2 C, and to 2 Cu of the surface; counted from free AlMe2(OiPr)'s Al bonded to O and 2 C; its sort is unchecked against measurements", "r²SCAN": -2.29, "RPBE": -2.37, "PBEsol": -2.17}, {"member": "AlEt3", "note": "2p3/2 of Al in AlEt3, bonded to 3 C, and to 3 Cu of the surface; counted from free AlEt3's Al bonded to 3 C; its sort is unchecked against measurements", "r²SCAN": -1.81, "RPBE": -1.92, "PBEsol": -1.71}], "agreement": {"margin": 0.1, "all methods": {"on_each_member's_sign": {"agree": 13, "disagree": 0}, "on_each_pair's_order": {"agree": 74, "disagree": 0, "too_close_to_tell": 4}}, "RPBE against r²SCAN": {"on_each_member's_sign": {"agree": 13, "disagree": 0}, "on_each_pair's_order": {"agree": 74, "disagree": 0, "too_close_to_tell": 4}, "mean_difference": -0.0892, "mean_absolute_difference_as_percent_of_the_mean_size": 3.4, "mean_absolute_difference_in_changes_between_members_as_percent_of_their_mean_size": 4.6}, "PBEsol against r²SCAN": {"on_each_member's_sign": {"agree": 13, "disagree": 0}, "on_each_pair's_order": {"agree": 74, "disagree": 0, "too_close_to_tell": 4}, "mean_difference": 0.117, "mean_absolute_difference_as_percent_of_the_mean_size": 4.4, "mean_absolute_difference_in_changes_between_members_as_percent_of_their_mean_size": 3.9}}}, {"quantity": "F 1s binding energy from the Fermi level, in eV", "methods_and_checks": ["Plane-wave PAW DFT in VASP 6.6.1, as the difference of total energies with and without a core hole, corrected on a surface for the hole's periodic images. Each functional takes the same structure, which r²SCAN+rVV10 in our DFT code relaxed, mostly from a learned potential's proposal. Each element's binding energies are tied to one measured line, so the functionals' agreement on their size shows little, and it's their changes between members that test them. The runs have a frozen core, and on our test molecules r²SCAN's 2p shifts of Al, Si, P and S were on average 6 to 7% larger than all-electron PySCF's, by up to 0.6 eV, and some metals' were off by as large a share or more. A small shift whose initial- and final-state parts nearly cancel can be off by a larger one. A member with unlike atoms of an element gives the sort that its note names. Unless the quantity names an element, that atom can be of another element from one member to the next, as the one that binds comes first. Outside metals each face has its own zero, its vacuum level, so a change of binding energy between faces includes that of their potentials, and spectra wouldn't show it as it stands. Members can differ in their site and coverage, and their own records have the known errors."], "members": [{"member": "AlF3", "note": "1s of F in AlF3, bonded to Al, and to Cu of the surface; its sort is unchecked against measurements", "r²SCAN": 684.23, "RPBE": 684.19, "PBEsol": 684.2}, {"member": "AlMe2F", "note": "1s of F in AlMe2F, bonded to Al, and to Cu of the surface; its sort is unchecked against measurements", "r²SCAN": 684.19, "RPBE": 684.15, "PBEsol": 684.18}], "agreement": {"margin": 0.1, "all methods": {"on_each_member's_sign": {"agree": 2, "disagree": 0}, "on_each_pair's_order": {"agree": 0, "disagree": 0, "too_close_to_tell": 1}}, "RPBE against r²SCAN": {"on_each_member's_sign": {"agree": 2, "disagree": 0}, "on_each_pair's_order": {"agree": 0, "disagree": 0, "too_close_to_tell": 1}, "mean_difference": -0.04, "mean_absolute_difference_as_percent_of_the_mean_size": 0.0, "mean_absolute_difference_in_changes_between_members_as_percent_of_their_mean_size": null}, "PBEsol against r²SCAN": {"on_each_member's_sign": {"agree": 2, "disagree": 0}, "on_each_pair's_order": {"agree": 0, "disagree": 0, "too_close_to_tell": 1}, "mean_difference": -0.02, "mean_absolute_difference_as_percent_of_the_mean_size": 0.0, "mean_absolute_difference_in_changes_between_members_as_percent_of_their_mean_size": null}}}, {"quantity": "shift from the substrate's own line, of a surface atom that the species has changed, in eV", "methods_and_checks": ["Plane-wave PAW DFT in VASP 6.6.1, as the difference of total energies with and without a core hole, corrected on a surface for the hole's periodic images. Each functional takes the same structure, which r²SCAN+rVV10 in our DFT code relaxed, mostly from a learned potential's proposal. Each element's binding energies are tied to one measured line, so the functionals' agreement on their size shows little, and it's their changes between members that test them. The runs have a frozen core, and on our test molecules r²SCAN's 2p shifts of Al, Si, P and S were on average 6 to 7% larger than all-electron PySCF's, by up to 0.6 eV, and some metals' were off by as large a share or more. A small shift whose initial- and final-state parts nearly cancel can be off by a larger one. A member with unlike atoms of an element gives the sort that its note names. Unless the quantity names an element, that atom can be of another element from one member to the next, as the one that binds comes first. Outside metals each face has its own zero, its vacuum level, so a change of binding energy between faces includes that of their potentials, and spectra wouldn't show it as it stands. Members can differ in their site and coverage, and their own records have the known errors."], "members": [{"member": "AlF3", "note": "2p3/2 of surface Cu bonded to 9 Cu, and to F of the species; its sort is unchecked against measurements", "r²SCAN": -0.31, "RPBE": -0.32, "PBEsol": -0.32}, {"member": "AlCl3", "note": "2p3/2 of surface Cu bonded to 9 Cu, and to Al of the species; its sort is unchecked against measurements", "r²SCAN": 0.16, "RPBE": 0.15, "PBEsol": 0.15}, {"member": "AlBr3", "note": "2p3/2 of surface Cu bonded to 9 Cu, and to Al and Br of the species; its sort is unchecked against measurements", "r²SCAN": 0.2, "RPBE": 0.19, "PBEsol": 0.19}, {"member": "AlMeCl2", "note": "2p3/2 of surface Cu bonded to 9 Cu, and to Cl and Al of the species; its sort is unchecked against measurements", "r²SCAN": -0.1, "RPBE": -0.11, "PBEsol": -0.1}, {"member": "AlHMe2", "note": "2p3/2 of surface Cu bonded to H and 9 Cu, and to Al of the species; its sort is unchecked against measurements", "r²SCAN": 0.36, "RPBE": 0.35, "PBEsol": 0.37}, {"member": "AlMe2F", "note": "2p3/2 of surface Cu bonded to 9 Cu, and to F of the species; its sort is unchecked against measurements", "r²SCAN": -0.34, "RPBE": -0.35, "PBEsol": -0.34}, {"member": "AlMe2Cl", "note": "2p3/2 of surface Cu bonded to 9 Cu, and to Cl and Al of the species; its sort is unchecked against measurements", "r²SCAN": -0.11, "RPBE": -0.12, "PBEsol": -0.11}, {"member": "AlMe3", "note": "2p3/2 of surface Cu bonded to 9 Cu, and to C and Al of the species; its sort is unchecked against measurements", "r²SCAN": -0.02, "RPBE": -0.02, "PBEsol": -0.01}, {"member": "Al(OMe)3", "note": "2p3/2 of surface Cu bonded to 9 Cu, and to O of the species; its sort is unchecked against measurements", "r²SCAN": -0.36, "RPBE": -0.35, "PBEsol": -0.35}, {"member": "AlH3(NMe3)", "note": "2p3/2 of surface Cu bonded to H and 9 Cu, and to Al of the species; its sort is unchecked against measurements", "r²SCAN": 0.45, "RPBE": 0.44, "PBEsol": 0.45}, {"member": "AlH3(NEtMe2)", "note": "2p3/2 of surface Cu bonded to H and 9 Cu, and to Al of the species; its sort is unchecked against measurements", "r²SCAN": 0.45, "RPBE": 0.44, "PBEsol": 0.45}, {"member": "AlMe2(OiPr)", "note": "2p3/2 of surface Cu bonded to 9 Cu, and to O of the species; its sort is unchecked against measurements", "r²SCAN": -0.37, "RPBE": -0.37, "PBEsol": -0.36}, {"member": "AlEt3", "note": "2p3/2 of surface Cu bonded to 9 Cu, and to C and Al of the species; its sort is unchecked against measurements", "r²SCAN": -0.03, "RPBE": -0.03, "PBEsol": -0.02}], "agreement": {"margin": 0.1, "all methods": {"on_each_member's_sign": {"agree": 10, "disagree": 0, "too_close_to_tell": 3}, "on_each_pair's_order": {"agree": 62, "disagree": 0, "too_close_to_tell": 16}}, "RPBE against r²SCAN": {"on_each_member's_sign": {"agree": 10, "disagree": 0, "too_close_to_tell": 3}, "on_each_pair's_order": {"agree": 62, "disagree": 0, "too_close_to_tell": 16}, "mean_difference": -0.00615, "mean_absolute_difference_as_percent_of_the_mean_size": 3.1, "mean_absolute_difference_in_changes_between_members_as_percent_of_their_mean_size": 1.7}, "PBEsol against r²SCAN": {"on_each_member's_sign": {"agree": 10, "disagree": 0, "too_close_to_tell": 3}, "on_each_pair's_order": {"agree": 62, "disagree": 0, "too_close_to_tell": 16}, "mean_difference": 0.00154, "mean_absolute_difference_as_percent_of_the_mean_size": 2.5, "mean_absolute_difference_in_changes_between_members_as_percent_of_their_mean_size": 2.5}}}, {"quantity": "Cl 2p3/2 binding energy from the Fermi level, in eV", "methods_and_checks": ["Plane-wave PAW DFT in VASP 6.6.1, as the difference of total energies with and without a core hole, corrected on a surface for the hole's periodic images. Each functional takes the same structure, which r²SCAN+rVV10 in our DFT code relaxed, mostly from a learned potential's proposal. Each element's binding energies are tied to one measured line, so the functionals' agreement on their size shows little, and it's their changes between members that test them. The runs have a frozen core, and on our test molecules r²SCAN's 2p shifts of Al, Si, P and S were on average 6 to 7% larger than all-electron PySCF's, by up to 0.6 eV, and some metals' were off by as large a share or more. A small shift whose initial- and final-state parts nearly cancel can be off by a larger one. A member with unlike atoms of an element gives the sort that its note names. Unless the quantity names an element, that atom can be of another element from one member to the next, as the one that binds comes first. Outside metals each face has its own zero, its vacuum level, so a change of binding energy between faces includes that of their potentials, and spectra wouldn't show it as it stands. Members can differ in their site and coverage, and their own records have the known errors."], "members": [{"member": "AlCl3", "note": "2p3/2 of Cl in AlCl3, bonded to Al, and to Cu of the surface; its sort is unchecked against measurements", "r²SCAN": 198.54, "RPBE": 198.57, "PBEsol": 198.54}, {"member": "AlMeCl2", "note": "2p3/2 of Cl in AlMeCl2, bonded to Al, and to Cu of the surface; its sort is unchecked against measurements", "r²SCAN": 198.57, "RPBE": 198.6, "PBEsol": 198.58}, {"member": "AlMe2Cl", "note": "2p3/2 of Cl in AlMe2Cl, bonded to Al, and to Cu of the surface; its sort is unchecked against measurements", "r²SCAN": 198.48, "RPBE": 198.51, "PBEsol": 198.49}], "agreement": {"margin": 0.1, "all methods": {"on_each_member's_sign": {"agree": 3, "disagree": 0}, "on_each_pair's_order": {"agree": 0, "disagree": 0, "too_close_to_tell": 3}}, "RPBE against r²SCAN": {"on_each_member's_sign": {"agree": 3, "disagree": 0}, "on_each_pair's_order": {"agree": 0, "disagree": 0, "too_close_to_tell": 3}, "mean_difference": 0.03, "mean_absolute_difference_as_percent_of_the_mean_size": 0.0, "mean_absolute_difference_in_changes_between_members_as_percent_of_their_mean_size": null}, "PBEsol against r²SCAN": {"on_each_member's_sign": {"agree": 3, "disagree": 0}, "on_each_pair's_order": {"agree": 0, "disagree": 0, "too_close_to_tell": 3}, "mean_difference": 0.00667, "mean_absolute_difference_as_percent_of_the_mean_size": 0.0, "mean_absolute_difference_in_changes_between_members_as_percent_of_their_mean_size": null}}}, {"quantity": "C 1s binding energy from the Fermi level, in eV", "methods_and_checks": ["Plane-wave PAW DFT in VASP 6.6.1, as the difference of total energies with and without a core hole, corrected on a surface for the hole's periodic images. Each functional takes the same structure, which r²SCAN+rVV10 in our DFT code relaxed, mostly from a learned potential's proposal. Each element's binding energies are tied to one measured line, so the functionals' agreement on their size shows little, and it's their changes between members that test them. The runs have a frozen core, and on our test molecules r²SCAN's 2p shifts of Al, Si, P and S were on average 6 to 7% larger than all-electron PySCF's, by up to 0.6 eV, and some metals' were off by as large a share or more. A small shift whose initial- and final-state parts nearly cancel can be off by a larger one. A member with unlike atoms of an element gives the sort that its note names. Unless the quantity names an element, that atom can be of another element from one member to the next, as the one that binds comes first. Outside metals each face has its own zero, its vacuum level, so a change of binding energy between faces includes that of their potentials, and spectra wouldn't show it as it stands. Members can differ in their site and coverage, and their own records have the known errors."], "members": [{"member": "AlMeCl2", "note": "1s of C in AlMeCl2, bonded to 3 H and Al; its sort is unchecked against measurements", "r²SCAN": 283.01, "RPBE": 283.12, "PBEsol": 283.1}, {"member": "AlHMe2", "note": "1s of C in AlHMe2, bonded to 3 H and Al; its sort is unchecked against measurements", "r²SCAN": 282.86, "RPBE": 282.96, "PBEsol": 282.93}, {"member": "AlMe2F", "note": "1s of C in AlMe2F, bonded to 3 H and Al; its sort is unchecked against measurements", "r²SCAN": 282.78, "RPBE": 282.88, "PBEsol": 282.84}, {"member": "AlMe2Cl", "note": "1s of C in AlMe2Cl, bonded to 3 H and Al; its sort is unchecked against measurements", "r²SCAN": 282.78, "RPBE": 282.88, "PBEsol": 282.85}, {"member": "AlMe3", "note": "1s of C in AlMe3, bonded to 3 H and Al, and to Cu of the surface; its sort is unchecked against measurements", "r²SCAN": 283.43, "RPBE": 283.5, "PBEsol": 283.51}, {"member": "Al(OMe)3", "note": "1s of C in Al(OMe)3, bonded to 3 H and O; the mean of 1 at 285.75 and 2 at 285.76 in r²SCAN; its sort is unchecked against measurements", "r²SCAN": 285.76, "RPBE": 285.75, "PBEsol": 285.64}, {"member": "AlH3(NMe3)", "note": "1s of C in AlH3(NMe3), bonded to 3 H and N; its own record has a doubt; its sort is unchecked against measurements. With a hole in every cell the work function is under 2 eV, so the species probably draws too many electrons.", "r²SCAN": 287.24, "RPBE": 287.12, "PBEsol": 287.05}, {"member": "AlH3(NEtMe2)", "note": "1s of C in AlH3(NEtMe2), bonded to 2 H, N and C; its own record has a doubt; its sort is unchecked against measurements. With a hole in every cell the work function is under 2 eV, so the species probably draws too many electrons.", "r²SCAN": 286.29, "RPBE": 286.28, "PBEsol": 286.19}, {"member": "AlMe2(OiPr)", "note": "1s of C in AlMe2(OiPr), bonded to 3 H and Al; its sort is unchecked against measurements", "r²SCAN": 282.82, "RPBE": 282.92, "PBEsol": 282.88}, {"member": "AlEt3", "note": "1s of C in AlEt3, bonded to 2 H, C and Al, and to Cu of the surface; its sort is unchecked against measurements", "r²SCAN": 283.61, "RPBE": 283.67, "PBEsol": 283.73}], "agreement": {"margin": 0.1, "all methods": {"on_each_member's_sign": {"agree": 10, "disagree": 0}, "on_each_pair's_order": {"agree": 39, "disagree": 0, "too_close_to_tell": 6}}, "RPBE against r²SCAN": {"on_each_member's_sign": {"agree": 10, "disagree": 0}, "on_each_pair's_order": {"agree": 39, "disagree": 0, "too_close_to_tell": 6}, "mean_difference": 0.05, "mean_absolute_difference_as_percent_of_the_mean_size": 0.0, "mean_absolute_difference_in_changes_between_members_as_percent_of_their_mean_size": 4.3}, "PBEsol against r²SCAN": {"on_each_member's_sign": {"agree": 10, "disagree": 0}, "on_each_pair's_order": {"agree": 39, "disagree": 0, "too_close_to_tell": 6}, "mean_difference": 0.014, "mean_absolute_difference_as_percent_of_the_mean_size": 0.0, "mean_absolute_difference_in_changes_between_members_as_percent_of_their_mean_size": 6.3}}}, {"quantity": "O 1s binding energy from the Fermi level, in eV", "methods_and_checks": ["Plane-wave PAW DFT in VASP 6.6.1, as the difference of total energies with and without a core hole, corrected on a surface for the hole's periodic images. Each functional takes the same structure, which r²SCAN+rVV10 in our DFT code relaxed, mostly from a learned potential's proposal. Each element's binding energies are tied to one measured line, so the functionals' agreement on their size shows little, and it's their changes between members that test them. The runs have a frozen core, and on our test molecules r²SCAN's 2p shifts of Al, Si, P and S were on average 6 to 7% larger than all-electron PySCF's, by up to 0.6 eV, and some metals' were off by as large a share or more. A small shift whose initial- and final-state parts nearly cancel can be off by a larger one. A member with unlike atoms of an element gives the sort that its note names. Unless the quantity names an element, that atom can be of another element from one member to the next, as the one that binds comes first. Outside metals each face has its own zero, its vacuum level, so a change of binding energy between faces includes that of their potentials, and spectra wouldn't show it as it stands. Members can differ in their site and coverage, and their own records have the known errors."], "members": [{"member": "Al(OMe)3", "note": "1s of O in Al(OMe)3, bonded to C and Al, and to Cu of the surface; its sort is unchecked against measurements", "r²SCAN": 531.11, "RPBE": 531.11, "PBEsol": 531.21}, {"member": "AlMe2(OiPr)", "note": "1s of O in AlMe2(OiPr), bonded to C and Al, and to Cu of the surface; its sort is unchecked against measurements", "r²SCAN": 530.86, "RPBE": 530.86, "PBEsol": 530.97}], "agreement": {"margin": 0.1, "all methods": {"on_each_member's_sign": {"agree": 2, "disagree": 0}, "on_each_pair's_order": {"agree": 1, "disagree": 0}}, "RPBE against r²SCAN": {"on_each_member's_sign": {"agree": 2, "disagree": 0}, "on_each_pair's_order": {"agree": 1, "disagree": 0}, "mean_difference": 0.0, "mean_absolute_difference_as_percent_of_the_mean_size": 0.0, "mean_absolute_difference_in_changes_between_members_as_percent_of_their_mean_size": 0.0}, "PBEsol against r²SCAN": {"on_each_member's_sign": {"agree": 2, "disagree": 0}, "on_each_pair's_order": {"agree": 1, "disagree": 0}, "mean_difference": 0.105, "mean_absolute_difference_as_percent_of_the_mean_size": 0.0, "mean_absolute_difference_in_changes_between_members_as_percent_of_their_mean_size": 4.0}}}, {"quantity": "N 1s binding energy from the Fermi level, in eV", "methods_and_checks": ["Plane-wave PAW DFT in VASP 6.6.1, as the difference of total energies with and without a core hole, corrected on a surface for the hole's periodic images. Each functional takes the same structure, which r²SCAN+rVV10 in our DFT code relaxed, mostly from a learned potential's proposal. Each element's binding energies are tied to one measured line, so the functionals' agreement on their size shows little, and it's their changes between members that test them. The runs have a frozen core, and on our test molecules r²SCAN's 2p shifts of Al, Si, P and S were on average 6 to 7% larger than all-electron PySCF's, by up to 0.6 eV, and some metals' were off by as large a share or more. A small shift whose initial- and final-state parts nearly cancel can be off by a larger one. A member with unlike atoms of an element gives the sort that its note names. Unless the quantity names an element, that atom can be of another element from one member to the next, as the one that binds comes first. Outside metals each face has its own zero, its vacuum level, so a change of binding energy between faces includes that of their potentials, and spectra wouldn't show it as it stands. Members can differ in their site and coverage, and their own records have the known errors."], "members": [{"member": "AlH3(NMe3)", "note": "1s of N in AlH3(NMe3), bonded to 3 C and Al; its own record has a doubt; its sort is unchecked against measurements. With a hole in every cell the work function is under 2 eV, so the species probably draws too many electrons.", "r²SCAN": 401.43, "RPBE": 401.49, "PBEsol": 401.46}, {"member": "AlH3(NEtMe2)", "note": "1s of N in AlH3(NEtMe2), bonded to 3 C and Al; its own record has a doubt; its sort is unchecked against measurements. With a hole in every cell the work function is under 2 eV, so the species probably draws too many electrons.", "r²SCAN": 401.23, "RPBE": 401.3, "PBEsol": 401.27}], "agreement": {"margin": 0.1, "all methods": {"on_each_member's_sign": {"agree": 2, "disagree": 0}, "on_each_pair's_order": {"agree": 1, "disagree": 0}}, "RPBE against r²SCAN": {"on_each_member's_sign": {"agree": 2, "disagree": 0}, "on_each_pair's_order": {"agree": 1, "disagree": 0}, "mean_difference": 0.065, "mean_absolute_difference_as_percent_of_the_mean_size": 0.0, "mean_absolute_difference_in_changes_between_members_as_percent_of_their_mean_size": 5.0}, "PBEsol against r²SCAN": {"on_each_member's_sign": {"agree": 2, "disagree": 0}, "on_each_pair's_order": {"agree": 1, "disagree": 0}, "mean_difference": 0.035, "mean_absolute_difference_as_percent_of_the_mean_size": 0.0, "mean_absolute_difference_in_changes_between_members_as_percent_of_their_mean_size": 5.0}}}]}